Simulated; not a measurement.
{"formula": "MnAmS3", "space_group": "Pnma", "property": "magnetic ground state among collinear orders", "method": {"name": "r²SCAN", "program": "dft", "known_error": "On compounds of Ce, Yb and the actinides in our tests, it told rightly whether a magnet has a net moment or is an antiferromagnet in 29 of 41, and gave moments to 30 of 43 that have no magnetic order."}, "notes": ["The moments are spins alone, and a site's is that within a sphere whose radius is about 0.4 of its atom's shortest bond.", "A label such as S1 counts that element's sites, in the structure's order.", "The values with spin–orbit coupling rest on a further run, with no atom moved and the spins started along c. All the others leave it out.", "The polarisation is averaged over about 0.1 eV.", "Nearly all the compounds of Am from which the hull is built are copies of like elements' compounds, so a missing competing phase is likelier than usual.", "A partly filled 5f shell has several states in r²SCAN, and a calculation can end in one that is up to 0.1 eV per atom above the lowest, with another gap and another ranking of the magnetic orders. In our tests against measurement, r²SCAN bound trivalent americium too weakly, by about 0.8 eV for each Am atom, and tetravalent by 0.4. So it can make americium divalent where it really isn't.", "The moments on americium are the spins alone, without the orbital moment. In trivalent americium, the usual kind, the orbital moment cancels the spin, so americium may really have no moment.", "The fillings of the 5f orbitals in these states weren't compared, so some of the difference between them may not be a coupling of the spins.", "Without a U, r²SCAN can turn an insulating sulfide or selenide with moments into a metal, as r²SCAN did GaV₄S₈ in our tests, though most such metals had no gap in HSE06 either.", "r²SCAN can give a metal moments that are too large, or that the real one lacks, and can choose the wrong order."], "caution": "Some of these results are doubtful; see the notes after them.", "values": {"magnetic_order": "ferromagnetic", "kind_of_order_is_decided_in_this_method": true, "net_moment_μB_per_formula_unit": 10.0, "magnetisation_T": 1.22, "site_moments_μB": {"Mn": 3.62, "Am": 6.15, "S1": -0.11, "S2": -0.17, "S3": -0.12}, "spin_polarisation_at_fermi_level_percent": 100, "whole_band_gap_of_the_insulating_spin_eV": 0.78, "with_spin_orbit": {"sizes_of_spin_moments_μB": {"Mn": 3.65, "Am": 5.91, "S": 0.12}, "net_spin_moment_μB_per_formula_unit": 9.84}, "without_it_on_the_same_k_points": {"sizes_of_spin_moments_μB": {"Mn": 3.62, "Am": 6.15, "S": 0.13}, "net_spin_moment_μB_per_formula_unit": 10.0}, "list_of_orders": [{"order": "parallel spins", "energy_meV_per_magnetic_atom": 0}, {"order": "spins opposed in none of the Mn–Mn pairs at 3.44 Å, all of the Am–Mn pairs at 4.10 Å, none at 5.15 Å, all at 5.43 Å and all of the Am–Am pairs at 5.76 Å", "energy_meV_per_magnetic_atom": 52}, {"order": "spins opposed in all of the Mn–Mn pairs at 3.44 Å, all of the Am–Mn pairs at 4.10 Å, none at 5.15 Å, none at 5.43 Å and none of the Am–Am pairs at 5.76 Å", "energy_meV_per_magnetic_atom": 73}, {"order": "Am opposed to Mn (spins opposed in none of the Mn–Mn pairs at 3.44 Å, all of the Am–Mn pairs at 4.10 Å, all at 5.15 Å, all at 5.43 Å and none of the Am–Am pairs at 5.76 Å)", "energy_meV_per_magnetic_atom": 110}]}, "structure": {"cell": {"a": 7.704, "b": 3.758, "c": 13.18}, "sites": [["Mn", "4c", 0.1617, 0.25, 0.0549], ["Am", "4c", 0.405, 0.25, 0.8284], ["S", "4c", 0.0206, 0.25, 0.8914], ["S", "4c", 0.1553, 0.25, 0.4954], ["S", "4c", 0.3076, 0.25, 0.2117]], "relaxed_in": "r²SCAN", "starting_structure": "a guess, made by putting other elements into another crystal's structure, with its cell estimated from like compounds, by learned potentials and a fit to DFT's volumes"}, "ground_state": {"method": "r²SCAN", "program": "dft", "energy_above_hull_meV_per_atom": 9}, "notes_on_the_results": {"notes": ["By their coarse meshes of k-points, the list's energies can be several meV off.", "The pairs that S bridges at over 140° are Am–S–Mn at 5.15 Å (145°) and 5.43 Å (170°); and Am–S–Am at 5.76 Å (157°).", "This is the lowest state found from 16 collinear starts. The list's distances and energies, per Mn or Am atom, are from rougher runs with fewer k-points, on the structure relaxed from parallel spins. With the two compared states relaxed and with the full k-points, the best other state lies 45 meV per Mn or Am atom higher. The list leaves out further states, from +76 up.", "It is a half-metal, with its gap in the minority spin. r²SCAN puts the filled 5f levels of americium too high and the empty ones too low, which can close a gap, and then makes its magnetic order and spin polarisation unreliable.", "Spin–orbit coupling takes the ground state's density of states at the Fermi level from 0.51 to 0.68 per eV per atom. So large a change may come from a sharp peak, and is then unreliable."]}}